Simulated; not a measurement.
{"formula": "TaNb4Au", "space_group": "P2/m", "property": "Bader charges", "method": {"name": "r²SCAN, with Bader's analysis of the density", "program": "our DFT code", "known_error": "In our tests on over 100 crystals, our DFT code's and VASP's mean charges of an element differed by 0.01 e in the median, and by about 0.3 e at most, in perchlorates, where our DFT code's match a calculation with all the electrons."}, "notes": ["Sites are numbered by element in the order of the structure's list, and are given only where an element's atoms differ by 0.05 e or more.", "A Bader charge is not an oxidation state: in a salt it's usually smaller, and in an alloy it also counts how the atoms share the space.", "Our own script averages the atoms' charges, and gives any maximum of the density on a bond between two like atoms of a non-metal or metalloid to those atoms.", "Electrons between the atoms, as in an electride, count as an atom's unless the density has a maximum there.", "The values leave out spin–orbit coupling."], "values": {"mean_charges_e": {"Ta": 0.05, "Nb": 0.28, "Au": -1.16}, "charges_of_unlike_sites_e": {"Nb1": 0.33, "Nb2": 0.22}, "mean_basin_volumes_Å3": {"Ta": 17.9, "Nb": 16.9, "Au": 21.4}}, "structure": {"cell": {"a": 2.755, "b": 4.785, "c": 8.096, "beta": 90.14}, "sites": [["Ta", "1a", 0, 0, 0], ["Nb", "2m", 0.3625, 0, 0.3304], ["Nb", "2n", 0.3363, 0.5, 0.8356], ["Au", "1f", 0, 0.5, 0.5]], "relaxed_in": "r²SCAN", "starting_structure": "a calculated one from the Alexandria database"}, "ground_state": {"method": "r²SCAN", "program": "our DFT code", "energy_above_hull_meV_per_atom": 75, "magnetic_order": "none"}, "run_times": {"this_property": ["Our DFT code, r²SCAN single point with Bader charges (6 atoms, 756 k-points): 40 s on 4 vCPUs (AMD EPYC)."]}}